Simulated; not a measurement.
{"formula": "C16H16ClNO3", "space_group": "P2_1", "property": "band gap", "method": {"name": "HSE06, without phonons or spin–orbit coupling, but for the values that name the coupling", "program": "dft", "known_error": ""}, "notes": ["Coordinates of k are in the reciprocal axes of the conventional cell."], "values": {"band_gap_eV": 3.36, "gap_type": "direct", "valence_top_at": "Γ", "conduction_bottom_at": "Γ", "least_direct_gap_eV": 3.36, "band_gap_with_spin_orbit_eV": 3.35}, "structure": {"cell": {"a": 7.23, "b": 7.865, "c": 12.72, "beta": 104.88}, "sites": [["C", "2a", 0.0155, 0, 0.1282], ["C", "2a", 0.0444, 0.482, 0.9851], ["C", "2a", 0.0955, 0.5893, 0.8148], ["C", "2a", 0.1781, 0.4632, 0.2132], ["C", "2a", 0.1965, 0.9224, 0.1845], ["C", "2a", 0.2166, 0.5544, 0.0424], ["C", "2a", 0.2217, 0.1853, 0.5643], ["C", "2a", 0.2397, 0.2672, 0.6632], ["C", "2a", 0.266, 0.6634, 0.8723], ["C", "2a", 0.3208, 0.7948, 0.715], ["C", "2a", 0.3263, 0.6472, 0.9861], ["C", "2a", 0.3384, 0.1472, 0.9572], ["C", "2a", 0.3685, 0.1872, 0.512], ["C", "2a", 0.4113, 0.346, 0.7129], ["C", "2a", 0.435, 0.8438, 0.3354], ["C", "2a", 0.4611, 0.7681, 0.4379], ["H", "2a", 0.0422, 0.9081, 0.9737], ["H", "2a", 0.0453, 0.5989, 0.7272], ["H", "2a", 0.0344, 0.5183, 0.1973], ["H", "2a", 0.1195, 0.2711, 0.6995], ["H", "2a", 0.1668, 0.3271, 0.1953], ["H", "2a", 0.1789, 0.8534, 0.6956], ["H", "2a", 0.2525, 0.4837, 0.2982], ["H", "2a", 0.2253, 0.2221, 0.9044], ["H", "2a", 0.2781, 0.8645, 0.1324], ["H", "2a", 0.3161, 0.6803, 0.6658], ["H", "2a", 0.3179, 0.1461, 0.0393], ["H", "2a", 0.348, 0.1251, 0.4338], ["H", "2a", 0.3388, 0.0175, 0.9264], ["H", "2a", 0.343, 0.7707, 0.476], ["H", "2a", 0.424, 0.8851, 0.6988], ["H", "2a", 0.4261, 0.4096, 0.7901], ["O", "2a", 0.2894, 0.5466, 0.1513], ["O", "2a", 0.3847, 0.7559, 0.828], ["O", "2a", 0.4854, 0.7301, 0.0433], ["N", "2a", 0.2571, 0.9182, 0.2886], ["Cl", "2a", 0.0111, 0.0762, 0.5055]], "relaxed_in": "r²SCAN+rVV10", "starting_structure": "a measured one from the Crystallography Open Database"}, "ground_state": {"method": "r²SCAN+rVV10", "program": "dft", "energy_above_hull_meV_per_atom": 280, "band_gap_eV": 2.63, "magnetic_order": "none"}, "notes_on_the_results": {"notes": ["The conduction bands are as low at a point near k = (0.1, 0, −0.52), to within 0.01 eV.", "The gap with spin–orbit coupling is HSE06's, less the 0.01 eV that the coupling takes from the gap in r²SCAN on this structure.", "The remaining notes are on the crystal's structure and ground state.", "Its volume ends 5% smaller than in the measured structure from which it began. The calculation leaves out thermal and zero-point expansion."]}, "run_times": {"this_property": ["HSE06 single point with band energies (74 atoms, 18 k-points, bands at 7 k-points): 62 s on 32 vCPUs (Intel Xeon).", "r²SCAN single point, 2 runs (74 atoms): 11 s (18 k-points) and 40 s (60 k-points) on 16 vCPUs (Intel Xeon).", "r²SCAN single point with band energies, 3 runs (74 atoms, 18 k-points): from 18 s (bands at 11 k-points) to 26 s (bands at 42 k-points) on 16 vCPUs (Intel Xeon), summing to 64 s.", "r²SCAN+SOC single point with band energies (74 atoms, 18 k-points, with a search for the band edges over many further k-points): 3.1 min on 16 vCPUs (Intel Xeon).", "Together these used 1.9 vCPU-hours.", "Of these, the runs added for a study of the band edges with spin–orbit coupling (methods run: r²SCAN, r²SCAN+SOC) used 81 vCPU-minutes.", "A calculation may also rest on runs that weren't added for it."]}}